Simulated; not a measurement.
{"material": "PtTe₂ on 6H-SiC(0001)", "family": "contacts to silicon carbide", "design": {"semiconductor": "6H-SiC", "face": "(0001)", "contact": "PtTe2"}, "name": "PtTe₂ on 6H-SiC(0001)", "semiconductor": "6H-SiC", "semiconductor_face": "(0001)", "contact": "PtTe2", "contact_structure": "relaxed from COD 1537197", "contact_space_group": "P-3m1", "spin": "none, so any magnetic order is left out", "terminating_element": null, "segregated_element": null, "method": "Periodic cells of alternating semiconductor and contact, each with two interfaces and its own orientation of the contact, which takes the strain. The learned potential PET-MAD chose each cell's endings and arrangement. Our DFT code then relaxed all but the semiconductor's middle in r²SCAN (PAW, 480 eV). A barrier joins r²SCAN's Fermi level to the bulk's HSE06 band edges through the electrostatic potential in that middle, with spin–orbit coupling in the valence edge. It is the named face's, and the interface energy is the mean of that face's and the opposite one's. The interface energy is against the bulk semiconductor and the strained contact, whose strain energy is the learned potential's, at the chemical potentials given, which are in the middle of any range that is left free, and against the pure element for any added atoms. That with no reservoir has each cell at the potentials that favour it least, of those that the two crystals allow. A relaxation has settled once its forces are under 0.12 eV/Å and the next step promises under 0.03 eV, or once they are under 0.35 eV/Å and two steps have gained under 0.03 eV.", "check_against_measurements": {"summary": "This method failed its comparison with measurements on such contacts. Against 8 published barriers of cleanly laid or reacted contacts on bare 6H-SiC, it was 0.39 eV off (root mean square), and 0.18 eV too high on average. Seven more, on oxygen-covered 3C-SiC, were 0.71 eV too low. Over all 15, the difference between two contacts was 0.51 eV off, which is worse than the 0.41 eV of predicting none, and had the right sign in only 12 of 23 pairs that differ by 0.2 eV or more. Most compounds, and interface energies, are unchecked. The calculated gaps are 0.11 to 0.14 eV under the measured ones in Hara's thesis (Kyoto University). So these values are this method's, and aren't known to be a real contact's.", "properties": {}}, "notes": ["with one cell, the barrier is that of the arrangement found, and another search could give a different one", "on this polar face the barrier is rough, as the potential's slope in the semiconductor's middle is followed in a straight line to the face", "every interface is clean and at 0 K; the search lets the outer 3 to 4 Å of each crystal mix, which for a reactive metal can take up most or all of the contact, as that may be only 11 Å thick", "the search is short and can miss the lowest arrangement, and the barriers have no image lowering or band bending", "the k-mesh is shifted to leave out the zone's centre, so states at a band's very edge aren't sampled; a negative barrier means that the Fermi level lies in the band, and its size is rough", "VASP supplied the band edges' small steps from the k-mesh to the true extrema, and the spin–orbit shift", "the search could add or remove outer atoms, so the element that meets the contact needn't be the one that usually ends this face"], "electron_barrier_eV": 0.51, "hole_barrier_eV": 2.4, "hse06_band_gap_eV": 2.91, "interface_energy_J_per_m2": 0.92, "interface_energy_with_no_reservoir_J_per_m2": 1.54, "values_are": "means over the cells", "cells_without_a_result": 0, "barrier_standard_error_eV": 0.27, "barrier_standard_error_is": "from the 0.27 eV by which such a contact's cells usually scatter", "chemical_potentials_against_the_elements_eV": {"Si": -0.36, "C": -0.36, "Pt": -0.64, "Te": -0.32}, "cells": [{"contact_face": "(0001)", "contact_strains_percent": [0.6, 0.6], "area_angstrom2": 57.4, "formula": "C56Pt11Si63Te16", "electron_barrier_eV": 0.51, "hole_barrier_eV": 2.4, "interface_energy_J_per_m2": 0.92, "rough_electron_barrier_at_the_opposite_face_eV": 1.47, "k_mesh": [4, 4, 1], "largest_force_eV_per_angstrom": 0.123, "relaxation_settled": true, "thickest_mixed_layer_angstrom": 0.0, "contact_atoms": 27, "contact_atoms_over_3.6_angstrom_from_the_semiconductors": 12, "structure_from_the_learned_potential": {"lattice_angstrom": [[-1.538, 7.993, 0.0], [-6.153, -5.329, 0.0], [-0.524, -1.83, 33.994]], "species": ["Te", "Te", "Te", "Te", "Pt", "Pt", "Pt", "Pt", "Si", "Si", "Si", "Si", "Si", "Si", "Si", "C", "C", "C", "C", "C", "C", "C", "Si", "Si", "Si", "Si", "Si", "Si", "Si", "C", "C", "C", "C", "C", "C", "C", "Si", "Si", "Si", "Si", "Si", "Si", "Si", "C", "C", "C", "C", "C", "C", "C", "Si", "Si", "Si", "Si", "Si", "Si", "Si", "C", "C", "C", "C", "C", "C", "C", "Si", "Si", "Si", "Si", "Si", "Si", "Si", "C", "C", "C", "C", "C", "C", "C", "Si", "Si", "Si", "Si", "Si", "Si", "Si", "C", "C", "C", "C", "C", "C", "C", "Si", "Si", "Si", "Si", "Si", "Si", "Si", "C", "C", "C", "C", "C", "C", "C", "Si", "Si", "Si", "Si", "Si", "Si", "Si", "C", "C", "C", "C", "C", "C", "C", "Si", "Si", "Si", "Si", "Si", "Si", "Si", "Pt", "Pt", "Pt", "Te", "Te", "Te", "Te", "Te", "Te", "Te", "Te", "Pt", "Pt", "Pt", "Pt", "Te", "Te", "Te", "Te"], "cartesian_positions_angstrom": [[-4.101, 1.478, -12.731], [-0.77, 3.707, -12.73], [-4.367, 5.472, -12.723], [-6.18, -5.33, -12.502], [-3.077, 3.551, -11.196], [-2.658, -0.232, -11.166], [-6.166, 0.476, -11.165], [-5.029, -2.909, -11.163], [-4.615, -0.887, -9.958], [-2.55, 1.73, -9.822], [-4.918, 4.004, -9.822], [-1.767, 4.918, -9.82], [-6.373, -3.86, -9.577], [-1.162, -0.923, -9.582], [-6.313, 2.117, -9.582], [-4.616, -0.89, -8.002], [-3.059, 1.77, -7.948], [-1.544, 4.458, -7.948], [-4.631, 4.427, -7.949], [-1.531, -0.872, -7.756], [-6.143, -3.568, -7.754], [-6.172, 1.774, -7.756], [-3.091, 0.007, -7.279], [-4.603, -2.657, -7.278], [-6.153, -0.017, -7.278], [-4.598, 2.656, -7.258], [-3.094, 5.316, -7.259], [-1.542, 2.684, -7.256], [-6.154, -5.33, -7.104], [-4.602, -2.655, -5.366], [-6.153, -0.017, -5.366], [-3.093, 0.007, -5.367], [-4.604, 2.665, -5.355], [-0.001, -0.001, -5.261], [-1.546, 2.675, -5.355], [-3.084, 5.318, -5.356], [-6.15, -3.537, -4.714], [-1.542, 4.441, -4.722], [-4.616, -0.888, -4.723], [-6.142, 1.765, -4.714], [-1.554, -0.893, -4.714], [-3.076, 1.778, -4.722], [-4.615, 4.438, -4.722], [-6.153, -3.553, -2.831], [-1.538, 4.441, -2.831], [-4.615, -0.888, -2.831], [-6.153, 1.776, -2.831], [-1.538, -0.888, -2.831], [-3.077, 1.776, -2.831], [-4.615, 4.441, -2.831], [-1.538, 0.888, -2.204], [-3.077, 3.553, -2.204], [-6.153, -1.776, -2.204], [-1.538, 6.217, -2.204], [-3.077, -1.776, -2.204], [-4.615, 0.888, -2.204], [-6.153, 3.553, -2.204], [-1.538, 0.888, -0.317], [-3.077, 3.553, -0.317], [-6.153, -1.776, -0.317], [-1.538, 6.217, -0.317], [-3.077, -1.776, -0.317], [-4.615, 0.888, -0.317], [-6.153, 3.553, -0.317], [-4.615, -2.664, 0.314], [-6.153, 0.0, 0.314], [-3.077, 0.0, 0.314], [-4.615, 2.664, 0.314], [0.0, 0.0, 0.314], [-1.538, 2.664, 0.314], [-3.077, 5.329, 0.314], [-4.615, -2.664, 2.206], [-6.153, 0.0, 2.206], [-3.077, 0.0, 2.206], [-4.615, 2.664, 2.206], [0.0, 0.0, 2.206], [-1.538, 2.664, 2.206], [-3.077, 5.329, 2.206], [-1.538, 0.888, 2.831], [-3.077, 3.553, 2.831], [-6.153, -1.776, 2.831], [-1.538, 6.217, 2.831], [-3.077, -1.776, 2.831], [-4.615, 0.888, 2.831], [-6.153, 3.553, 2.831], [-1.536, 0.888, 4.726], [-3.076, 3.554, 4.722], [-6.155, -1.776, 4.725], [-1.538, 6.217, 4.726], [-3.076, -1.775, 4.726], [-4.616, 0.89, 4.725], [-6.154, 3.552, 4.726], [-6.151, -3.552, 5.347], [-1.54, 4.441, 5.346], [-4.617, -0.887, 5.342], [-6.155, 1.776, 5.348], [-1.536, -0.888, 5.346], [-3.075, 1.778, 5.339], [-4.614, 4.441, 5.344], [-3.074, 1.78, 7.234], [-4.619, -0.886, 7.237], [-4.614, 4.441, 7.24], [-6.145, -3.548, 7.251], [-1.546, 4.44, 7.251], [-1.536, -0.884, 7.251], [-6.156, 1.772, 7.254], [-3.085, 0.005, 7.847], [-4.611, 2.665, 7.854], [-1.537, 2.66, 7.856], [-6.156, -0.011, 7.863], [-7.689, 2.673, 7.864], [-4.6, -2.655, 7.868], [-3.087, 5.33, 7.867], [-3.087, 0.008, 9.737], [-4.616, 2.651, 9.755], [-4.583, -2.64, 9.772], [-1.532, 2.657, 9.779], [-6.17, -0.025, 9.785], [-3.101, 5.334, 9.792], [-6.15, -5.306, 9.811], [-6.154, 1.755, 10.34], [-1.562, -0.867, 10.347], [-1.572, 4.433, 10.357], [-6.112, -3.502, 10.375], [-3.077, 1.764, 10.388], [-4.628, 4.41, 10.461], [-4.6, -0.869, 10.457], [-3.061, 1.718, 12.68], [-4.721, 3.886, 12.761], [-4.496, -0.626, 12.804], [-1.798, -0.567, 12.885], [-6.071, 1.535, 12.884], [-2.093, 4.182, 12.898], [-5.557, -3.037, 12.915], [-1.355, 2.141, 15.89], [-4.385, -0.521, 15.79], [-2.043, 6.15, 15.936], [-5.086, 3.518, 15.804], [-3.616, 1.712, 17.216], [-6.689, -0.961, 17.215], [-2.821, -2.285, 17.196], [-5.923, -4.942, 17.195], [-2.826, 3.932, 18.592], [-5.936, 1.284, 18.587], [-2.08, -0.073, 18.582], [-5.134, -2.735, 18.58]]}, "structure_relaxed_in_r2scan": {"lattice_angstrom": [[-1.538, 7.993, 0.0], [-6.153, -5.329, 0.0], [-0.726, -1.862, 33.908]], "species": ["Te", "Te", "Te", "Te", "Pt", "Pt", "Pt", "Pt", "Si", "Si", "Si", "Si", "Si", "Si", "Si", "C", "C", "C", "C", "C", "C", "C", "Si", "Si", "Si", "Si", "Si", "Si", "Si", "C", "C", "C", "C", "C", "C", "C", "Si", "Si", "Si", "Si", "Si", "Si", "Si", "C", "C", "C", "C", "C", "C", "C", "Si", "Si", "Si", "Si", "Si", "Si", "Si", "C", "C", "C", "C", "C", "C", "C", "Si", "Si", "Si", "Si", "Si", "Si", "Si", "C", "C", "C", "C", "C", "C", "C", "Si", "Si", "Si", "Si", "Si", "Si", "Si", "C", "C", "C", "C", "C", "C", "C", "Si", "Si", "Si", "Si", "Si", "Si", "Si", "C", "C", "C", "C", "C", "C", "C", "Si", "Si", "Si", "Si", "Si", "Si", "Si", "C", "C", "C", "C", "C", "C", "C", "Si", "Si", "Si", "Si", "Si", "Si", "Si", "Pt", "Pt", "Pt", "Te", "Te", "Te", "Te", "Te", "Te", "Te", "Te", "Pt", "Pt", "Pt", "Pt", "Te", "Te", "Te", "Te"], "cartesian_positions_angstrom": [[-4.142, 1.46, -12.722], [-0.749, 3.694, -12.745], [-4.375, 5.458, -12.766], [-6.231, -5.355, -12.565], [-3.07, 3.536, -11.205], [-2.705, -0.228, -11.156], [-6.158, 0.419, -11.141], [-4.973, -2.861, -11.147], [-4.612, -0.874, -9.911], [-2.545, 1.73, -9.817], [-4.903, 4.001, -9.822], [-1.774, 4.905, -9.815], [-6.362, -3.821, -9.6], [-1.185, -0.941, -9.599], [-6.287, 2.106, -9.599], [-4.614, -0.885, -7.974], [-3.053, 1.771, -7.941], [-1.545, 4.459, -7.938], [-4.627, 4.424, -7.941], [-1.526, -0.872, -7.768], [-6.144, -3.568, -7.767], [-6.173, 1.779, -7.768], [-3.082, 0.008, -7.276], [-4.602, -2.661, -7.278], [-6.157, -0.01, -7.276], [-4.598, 2.657, -7.262], [-3.09, 5.319, -7.259], [-1.538, 2.682, -7.258], [-6.152, -5.328, -7.117], [-4.601, -2.656, -5.362], [-6.153, -0.015, -5.362], [-3.09, 0.008, -5.362], [-4.603, 2.664, -5.354], [0.0, 0.001, -5.27], [-1.544, 2.674, -5.352], [-3.082, 5.319, -5.353], [-6.149, -3.538, -4.72], [-1.541, 4.441, -4.725], [-4.615, -0.888, -4.727], [-6.143, 1.766, -4.72], [-1.552, -0.892, -4.72], [-3.075, 1.779, -4.725], [-4.613, 4.439, -4.726], [-6.153, -3.553, -2.831], [-1.538, 4.441, -2.831], [-4.615, -0.888, -2.831], [-6.153, 1.776, -2.831], [-1.538, -0.888, -2.831], [-3.077, 1.776, -2.831], [-4.615, 4.441, -2.831], [-1.538, 0.888, -2.204], [-3.077, 3.553, -2.204], [-6.153, -1.776, -2.204], [-1.538, 6.217, -2.204], [-3.077, -1.776, -2.204], [-4.615, 0.888, -2.204], [-6.153, 3.553, -2.204], [-1.538, 0.888, -0.317], [-3.077, 3.553, -0.317], [-6.153, -1.776, -0.317], [-1.538, 6.217, -0.317], [-3.077, -1.776, -0.317], [-4.615, 0.888, -0.317], [-6.153, 3.553, -0.317], [-4.615, -2.664, 0.314], [-6.153, 0.0, 0.314], [-3.077, 0.0, 0.314], [-4.615, 2.664, 0.314], [0.0, 0.0, 0.314], [-1.538, 2.664, 0.314], [-3.077, 5.329, 0.314], [-4.615, -2.664, 2.206], [-6.153, 0.0, 2.206], [-3.077, 0.0, 2.206], [-4.615, 2.664, 2.206], [0.0, 0.0, 2.206], [-1.538, 2.664, 2.206], [-3.077, 5.329, 2.206], [-1.538, 0.888, 2.831], [-3.077, 3.553, 2.831], [-6.153, -1.776, 2.831], [-1.538, 6.217, 2.831], [-3.077, -1.776, 2.831], [-4.615, 0.888, 2.831], [-6.153, 3.553, 2.831], [-1.538, 0.888, 4.724], [-3.076, 3.552, 4.721], [-6.154, -1.778, 4.725], [-1.539, 6.217, 4.727], [-3.075, -1.776, 4.723], [-4.615, 0.889, 4.722], [-6.152, 3.551, 4.725], [-6.152, -3.555, 5.347], [-1.54, 4.44, 5.349], [-4.615, -0.887, 5.342], [-6.153, 1.774, 5.349], [-1.538, -0.886, 5.35], [-3.077, 1.777, 5.345], [-4.612, 4.441, 5.343], [-3.076, 1.779, 7.236], [-4.614, -0.888, 7.228], [-4.607, 4.443, 7.232], [-6.148, -3.557, 7.244], [-1.541, 4.44, 7.249], [-1.538, -0.88, 7.25], [-6.147, 1.771, 7.247], [-3.089, 0.008, 7.867], [-4.61, 2.672, 7.867], [-1.537, 2.658, 7.863], [-6.146, -0.014, 7.871], [-7.68, 2.66, 7.872], [-4.601, -2.661, 7.855], [-3.082, 5.338, 7.874], [-3.092, 0.017, 9.757], [-4.609, 2.673, 9.763], [-4.586, -2.665, 9.732], [-1.528, 2.658, 9.771], [-6.139, -0.032, 9.779], [-3.083, 5.352, 9.79], [-6.127, -5.334, 9.806], [-6.112, 1.737, 10.368], [-1.555, -0.842, 10.368], [-1.548, 4.442, 10.355], [-6.11, -3.532, 10.339], [-3.076, 1.79, 10.414], [-4.616, 4.443, 10.449], [-4.588, -0.926, 10.459], [-3.187, 2.046, 12.702], [-4.634, 4.376, 12.774], [-4.417, -1.102, 12.803], [-1.855, -0.29, 12.873], [-5.733, 1.264, 12.899], [-1.969, 4.377, 12.89], [-5.697, -3.387, 12.862], [-1.489, 2.109, 15.926], [-4.481, -0.652, 15.84], [-2.166, 6.105, 15.97], [-5.204, 3.516, 15.84], [-3.743, 1.66, 17.222], [-6.799, -1.019, 17.252], [-2.922, -2.346, 17.277], [-6.043, -4.974, 17.238], [-2.923, 3.866, 18.64], [-6.032, 1.237, 18.579], [-2.19, -0.116, 18.613], [-5.247, -2.785, 18.617]]}}], "notes_on_the_results": {"notes": ["the search could add or remove atoms at the chemical potentials given, as if from a reservoir, and the interface energy includes what that gained; had the two crystals been their only source, with pure elements left over, the same cells would give 1.54 J/m², or less if those elements reacted in turn"]}, "run_times": ["structure search with the learned potential PET-MAD (146 atoms): 910 s on 16 vCPUs (AMD EPYC).", "r²SCAN relaxation in our DFT code (146 atoms): 479 s on 16 vCPUs (Intel Xeon).", "r²SCAN single point in our DFT code (146 atoms): 299 s on 16 vCPUs (AMD EPYC)."]}